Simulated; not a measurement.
{"material": "amorphous SiO₂/largely crystalline HfO₂ with an oxide layer of Gd, at 3.6×10¹⁴ cations/cm²", "family": "thinner and thicker dipole layers between amorphous silica and largely crystalline hafnia", "design": {"dopant": "Gd", "codopant": null, "share": 50, "cations": 4}, "added_cations_1e14_per_cm2": {"Gd": 3.63}, "method": "Learned potentials made this structure. NEP89 quenched the two films, and PET-MAD relaxed them, and then, with every mass set to 25 u, melted the middle of the stack at 5000 K, held it at 3200 K for 4.5 ps, cooled it to 1400 K in 9 ps and then to 100 K, and relaxed it. r²SCAN in VASP at 420 eV (PAW, Γ point, dipole correction) then relaxed it for up to 12 steps, towards 0.12 eV/Å. Atoms tagged 0 stayed where the potentials put them, and those tagged 2 moved as one body. A threshold shift is the vacuum step of a blank, which is the same stack with a layer of HfO₂, less this stack's. The learned potential is poor for open 4f shells, so it melted Y in place of Gd, and only the DFT relaxation tells the two apart. There Gd is trivalent, with its 4f electrons held in the core, so their levels are left out of the gap. Our DFT code has no PAW file of Eu, Gd or Yb with 4f in the core, so VASP calculated these cells. The undoped ones are our DFT code's. The blank's layer has as many cations as this one. What HSE06 adds to the blank is taken from a blank with eight. No cell was tested for whether bonds still join the silica to the hafnia.", "check_against_measurements": "At this dose the method failed its check. With La, Al and Y, mean shifts from the blank were 0.165 V off, where predicting no shift gives 0.166, though the three came out in the measured order. From the stack with no layer, which wasn't the check's zero, they were 0.05 V off. The measured values were interpolated or scaled from other doses, and the other elements and quantities are unchecked at this one. Measured with Gd alone, in other stacks: about −0.35 V from a cap of unknown dose, though +0.11 V without the gate's silicon overlayer (Caraveo-Frescas et al., Applied Physics Letters, 2012).", "limits": "There is no silicon channel, gate metal or fixed charge, and the layer was put at the interface by hand. The potentials have no explicit long-range electrostatics. PET-MAD's energies favour large dipoles more than r²SCAN's do, so it probably exaggerates differences between layers. The slab's free faces can set its gap. The melt's height is fixed by an assumed volume for each oxide, which the added thickness mostly repeats.", "note": "This is one small glass. Its step scatters from glass to glass by 0.6 to 1.2 V, depending on the layer, so only the mean of many is a prediction. A state's shares are of its weight inside VASP's PAW spheres, and another division would give other shares.", "zero_of_the_shifts": "The blank only adds HfO₂ to HfO₂, which should shift nothing, yet its vacuum step lies 0.21 ± 0.05 V from that of the stack with no layer, for an unknown cause. So the zero of these shifts is unsure by about that much, and those from the blank were mostly more negative than the measured ones.", "threshold_shift_of_all_cells_V": {"mean": -0.266, "standard_error": 0.08, "cells": 127, "mean_from_the_stack_with_no_layer": -0.051}, "r2SCAN": {"vacuum_step_hafnia_less_silica_eV": -0.901, "slab_gap_eV": 3.916, "highest_filled_state_shares": {"O": 0.87, "Si": 0.0, "Hf": 0.04, "Gd": 0.09}, "lowest_empty_state_shares": {"O": 0.19, "Si": 0.02, "Hf": 0.74, "Gd": 0.04}, "threshold_shift_V": -0.771, "largest_force_left_eV_per_angstrom": 4.288, "dopants": {"Gd": {"effective_coordination_number": 5.61, "oxygen_bond_angstrom": 2.303, "share_of_its_oxygens_on_Si": 0.21, "share_of_its_oxygens_on_Hf": 0.84}}, "Si_O_Si_bridges": 43, "oxygens_on_one_Si": 10, "O_O_bonds": 0}, "structure_from_the_learned_potentials": {"cell_angstrom": [10.5, 10.5, 28.0], "elements": "O Si O O O O O O O O O O O Si Si Si O O Si Si O O O O Si Si O Si Si O Si O Si O O O O Si O Si Si O O O Si O O O O O Si O O O O O O O Si O Si O Si O O Si Si Si Si O O O Hf O O Hf Hf O O O O O O O O O O O O Hf O O O Hf O Hf O O O O O O Hf O Hf O O Hf Hf Hf O O Hf O O O Hf Hf O O O O Hf O Hf Hf O Hf O Hf O Hf O O Hf Hf O O O Hf O O O Hf Gd O Gd O O O Gd Gd O O", "tags": "0110011100010000110011011111000110010011100000101001011000011110001100111112112222211121222111121121222111221121222211221121212211222112221112121111111111", "positions_angstrom": [[9.02, 7.674, 6.089], [8.007, 8.018, 12.078], [3.091, 6.695, 10.965], [6.569, 7.898, 8.699], [5.704, 0.952, 7.741], [2.975, 8.882, 12.782], [7.287, 6.609, 12.39], [2.486, 1.923, 9.515], [7.184, 9.766, 6.151], [5.627, 4.313, 5.523], [6.888, 3.154, 7.408], [1.273, 3.377, 11.512], [9.786, 10.264, 6.049], [10.114, 6.482, 6.427], [3.222, 9.884, 6.369], [6.782, 3.162, 5.78], [9.54, 7.806, 12.634], [1.236, 6.565, 13.166], [4.653, 4.762, 6.789], [9.652, 3.538, 6.064], [5.696, 6.046, 10.417], [0.599, 6.63, 10.552], [3.261, 10.345, 7.921], [5.908, 2.69, 9.754], [6.06, 5.646, 11.959], [2.054, 6.263, 9.821], [2.199, 9.937, 10.296], [0.022, 6.62, 12.077], [9.175, 4.836, 8.686], [6.327, 1.685, 5.289], [5.993, 0.391, 6.217], [6.973, 10.248, 9.992], [3.106, 10.085, 11.696], [0.166, 2.249, 5.922], [3.303, 5.57, 6.364], [9.632, 2.604, 12.564], [5.41, 5.811, 7.755], [2.508, 6.942, 6.781], [7.269, 7.992, 15.018], [5.512, 2.824, 11.307], [7.65, 8.929, 9.324], [2.224, 7.022, 8.374], [3.272, 8.268, 6.289], [9.987, 6.098, 8.019], [8.67, 9.215, 6.58], [1.891, 0.118, 5.748], [8.366, 8.104, 10.5], [4.352, 3.371, 7.625], [6.071, 1.427, 11.968], [10.084, 5.055, 5.617], [0.534, 0.724, 6.452], [9.666, 4.096, 10.059], [1.067, 7.062, 6.07], [2.68, 0.92, 12.428], [6.351, 4.031, 11.995], [8.748, 9.251, 8.201], [8.274, 3.358, 5.208], [9.363, 3.619, 7.647], [5.638, 2.512, 8.214], [3.928, 3.246, 11.268], [6.203, 10.379, 11.43], [9.206, 3.276, 17.064], [10.13, 3.765, 11.574], [4.597, 10.316, 5.649], [0.81, 0.624, 8.081], [6.348, 6.304, 8.955], [2.526, 3.266, 10.418], [3.879, 2.42, 18.067], [2.168, 0.381, 8.971], [7.698, 5.417, 8.95], [7.071, 9.34, 12.402], [2.288, 4.646, 9.559], [7.336, 9.76, 15.929], [7.477, 4.603, 14.815], [7.271, 8.952, 19.231], [1.964, 0.86, 22.359], [1.816, 10.283, 18.583], [0.648, 1.227, 15.437], [3.712, 7.259, 22.791], [3.712, 10.066, 22.732], [7.211, 10.068, 22.74], [7.214, 2.009, 22.79], [3.713, 4.816, 22.737], [7.697, 0.813, 14.887], [9.838, 5.172, 12.362], [1.709, 9.06, 17.076], [8.953, 4.863, 20.784], [3.84, 6.077, 18.571], [8.962, 7.584, 20.976], [8.962, 0.862, 22.362], [5.461, 10.111, 20.778], [4.674, 9.923, 11.218], [0.187, 3.645, 14.975], [7.479, 6.223, 15.835], [0.161, 8.966, 19.157], [1.963, 6.111, 22.364], [4.78, 3.407, 17.058], [10.393, 6.119, 18.732], [8.952, 10.112, 20.778], [5.407, 5.886, 16.473], [7.211, 4.819, 22.745], [5.462, 4.863, 20.783], [5.464, 0.861, 22.363], [7.135, 3.695, 19.168], [8.954, 4.53, 18.606], [2.146, 4.15, 16.8], [3.713, 2.007, 22.79], [0.214, 3.447, 21.264], [0.605, 2.49, 16.873], [1.869, 5.169, 18.646], [1.96, 4.858, 20.781], [7.484, 5.828, 17.896], [3.715, 8.697, 21.261], [1.964, 2.332, 20.972], [5.463, 7.584, 20.978], [1.96, 10.107, 20.777], [3.886, 4.591, 15.553], [8.898, 10.28, 18.664], [0.211, 10.066, 22.729], [0.214, 7.259, 22.79], [0.068, 0.912, 18.276], [9.04, 9.13, 17.004], [0.214, 8.696, 21.26], [3.116, 6.397, 15.009], [7.213, 3.452, 21.267], [0.044, 7.722, 17.474], [7.214, 7.26, 22.792], [3.714, 3.448, 21.264], [0.413, 3.654, 19.051], [5.6, 4.958, 18.406], [0.215, 2.007, 22.789], [8.962, 6.113, 22.367], [5.465, 2.334, 20.978], [1.692, 6.593, 17.13], [3.203, 6.981, 12.911], [5.464, 6.112, 22.368], [8.963, 2.336, 20.976], [0.212, 4.817, 22.735], [3.051, 3.555, 14.223], [5.627, 10.025, 18.629], [3.568, 3.594, 19.162], [1.963, 7.581, 20.974], [3.686, 9.129, 18.976], [7.212, 8.701, 21.264], [1.438, 2.159, 13.618], [5.437, 9.226, 16.786], [8.598, 2.786, 14.643], [4.905, 5.938, 13.039], [2.512, 1.605, 17.673], [9.592, 6.549, 16.056], [0.862, 5.594, 15.168], [3.677, 7.712, 17.031], [4.832, 1.302, 18.626], [7.303, 0.486, 17.724]]}, "structure_after_r2SCAN": {"cell_angstrom": [10.5, 10.5, 28.0], "elements": "O Si O O O O O O O O O O O Si Si Si O O Si Si O O O O Si Si O Si Si O Si O Si O O O O Si O Si Si O O O Si O O O O O Si O O O O O O O Si O Si O Si O O Si Si Si Si O O O Hf O O Hf Hf O O O O O O O O O O O O Hf O O O Hf O Hf O O O O O O Hf O Hf O O Hf Hf Hf O O Hf O O O Hf Hf O O O O Hf O Hf Hf O Hf O Hf O Hf O O Hf Hf O O O Hf O O O Hf Gd O Gd O O O Gd Gd O O", "tags": "0110011100010000110011011111000110010011100000101001011000011110001100111112112222211121222111121121222111221121222211221121212211222112221112121111111111", "positions_angstrom": [[9.02, 7.674, 6.089], [7.936, 8.042, 12.096], [3.127, 6.783, 10.942], [6.569, 7.898, 8.699], [5.704, 0.952, 7.741], [3.041, 9.064, 12.817], [7.187, 6.641, 12.46], [2.518, 1.94, 9.481], [7.184, 9.766, 6.151], [5.627, 4.313, 5.523], [6.888, 3.154, 7.408], [1.275, 3.406, 11.472], [9.786, 10.264, 6.049], [10.114, 6.482, 6.427], [3.222, 9.884, 6.369], [6.782, 3.162, 5.78], [9.492, 7.86, 12.592], [1.27, 6.792, 13.13], [4.653, 4.762, 6.789], [9.652, 3.538, 6.064], [5.694, 6.042, 10.451], [0.63, 6.697, 10.547], [3.261, 10.345, 7.921], [5.995, 2.747, 9.737], [6.021, 5.624, 12.002], [2.073, 6.289, 9.823], [2.168, 9.974, 10.318], [0.022, 6.7, 12.062], [9.175, 4.836, 8.686], [6.327, 1.685, 5.289], [5.993, 0.391, 6.217], [6.995, 10.289, 9.967], [3.132, 10.222, 11.662], [0.166, 2.249, 5.922], [3.303, 5.57, 6.364], [9.594, 2.696, 12.58], [5.41, 5.811, 7.755], [2.508, 6.942, 6.781], [7.371, 8.173, 14.94], [5.52, 2.838, 11.27], [7.636, 8.949, 9.315], [2.224, 7.022, 8.374], [3.272, 8.268, 6.289], [9.987, 6.098, 8.019], [8.67, 9.215, 6.58], [1.891, 0.118, 5.748], [8.29, 8.099, 10.512], [4.352, 3.371, 7.625], [6.056, 1.454, 11.943], [10.084, 5.055, 5.617], [0.534, 0.724, 6.452], [9.668, 4.142, 10.068], [1.067, 7.062, 6.07], [2.813, 1.112, 12.346], [6.35, 4.03, 12.029], [8.748, 9.251, 8.201], [8.274, 3.358, 5.208], [9.363, 3.619, 7.647], [5.638, 2.512, 8.214], [3.964, 3.326, 11.192], [6.194, 10.421, 11.383], [9.16, 3.569, 16.958], [10.141, 3.807, 11.582], [4.597, 10.316, 5.649], [0.81, 0.624, 8.081], [6.348, 6.304, 8.955], [2.53, 3.283, 10.392], [3.912, 2.779, 17.817], [2.168, 0.381, 8.971], [7.698, 5.417, 8.95], [6.993, 9.358, 12.383], [2.316, 4.686, 9.559], [7.39, 9.988, 15.826], [6.868, 4.763, 14.814], [7.245, 9.263, 19.104], [1.971, 1.178, 22.211], [1.797, 10.562, 18.424], [0.936, 1.405, 15.579], [3.72, 7.577, 22.643], [3.72, 10.384, 22.584], [7.219, 10.386, 22.591], [7.222, 2.327, 22.642], [3.721, 5.135, 22.589], [7.842, 1.007, 14.76], [9.893, 5.241, 12.354], [1.685, 9.31, 16.936], [8.961, 5.181, 20.635], [3.857, 6.437, 18.613], [8.969, 7.902, 20.827], [8.97, 1.18, 22.214], [5.469, 10.429, 20.63], [4.667, 9.984, 11.107], [0.141, 3.731, 14.932], [7.548, 6.441, 15.826], [0.171, 9.204, 19.007], [1.971, 6.429, 22.216], [4.724, 3.81, 16.75], [10.428, 6.382, 18.606], [8.96, 10.43, 20.629], [5.441, 6.428, 16.536], [7.218, 5.137, 22.597], [5.47, 5.181, 20.634], [5.472, 1.18, 22.215], [7.125, 4.012, 19.044], [8.968, 4.812, 18.515], [2.105, 4.394, 16.761], [3.72, 2.325, 22.641], [0.221, 3.766, 21.115], [0.626, 2.799, 16.884], [1.942, 5.419, 18.498], [1.968, 5.177, 20.633], [7.533, 6.142, 17.839], [3.722, 9.015, 21.112], [1.971, 2.65, 20.824], [5.471, 7.902, 20.83], [1.968, 10.426, 20.628], [4.51, 4.939, 14.897], [8.928, 10.496, 18.534], [0.218, 10.384, 22.581], [0.221, 7.577, 22.641], [0.048, 1.176, 18.22], [9.044, 9.3, 16.895], [0.221, 9.014, 21.111], [3.233, 6.599, 14.879], [7.221, 3.77, 21.118], [0.085, 7.937, 17.342], [7.222, 7.578, 22.644], [3.721, 3.766, 21.115], [0.417, 3.923, 18.93], [5.558, 5.263, 18.322], [0.222, 2.326, 22.64], [8.969, 6.431, 22.218], [5.473, 2.652, 20.829], [1.76, 6.854, 17.03], [3.205, 7.175, 12.852], [5.472, 6.43, 22.219], [8.971, 2.654, 20.827], [0.219, 5.135, 22.586], [3.038, 3.815, 14.168], [5.632, 10.384, 18.492], [3.708, 3.931, 18.986], [1.97, 7.9, 20.826], [3.706, 9.495, 18.826], [7.22, 9.019, 21.115], [1.442, 2.258, 13.676], [5.502, 9.517, 16.65], [8.467, 3.126, 14.663], [4.821, 5.801, 13.165], [2.532, 1.892, 17.671], [9.667, 6.607, 15.946], [1.122, 5.631, 15.175], [3.72, 7.971, 16.994], [4.972, 1.709, 18.323], [7.376, 0.738, 17.554]]}, "run_times": ["melt and quench of 2 cells with the learned potential PET-MAD, 64 runs (154 atoms): 1,945 to 4,539 s each on 4 vCPUs (AMD EPYC, Intel Xeon).", "r²SCAN relaxation in VASP, 128 runs (154 atoms): 628 to 22,147 s each on 16 vCPUs (AMD EPYC, Intel Xeon).", "HSE06 single point in VASP, 4 runs (154 atoms): 990 to 1,889 s each on 16 vCPUs (AMD EPYC)."]}